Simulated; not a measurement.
{"formula": "GeSe2", "space_group": "I-42d", "property": "point defect", "of": {"defect": "N on Se's site"}, "method": {"name": "HSE06 supercell at one k-point, with the atoms relaxed from where r²SCAN+rVV10 left them after a search in PBEsol, and corrected for its size, with r²SCAN+rVV10's changes of energy in a larger supercell of 96 atoms", "program": "VASP 6.6.1, with our DFT code for the band gap and the permittivities, and pydefect 0.10.1 for the correction", "known_error": "Only two deep acceptors' levels were checked, which were 0.06 and 0.13 eV deeper than measured; it binds localised holes less deeply than our study in r²SCAN, by up to 2 eV in the widest gaps; those tests had no larger supercell and no relaxation in the hybrid."}, "notes": ["Charges from +1 to −1 were calculated, in a supercell of 48 atoms whose images lie 11.6 Å apart. There, at one mean-value k-point, away from Γ, VASP relaxed 14 defect structures with PBEsol, and then, with r²SCAN+rVV10, the best at each charge that the defect held. A relaxation stops, often at its first step in the second functional, once it is predicted to gain under 4 meV more in the first or 8 meV in the second, and that gain is counted. One that runs out of steps may have up to 50 meV left. The size correction (after Kumagai and Oba) uses a static permittivity of 9.4 to 10.5 by axis.", "Only the nearest neighbours are listed, so longer bonds may be left out.", "The remaining notes are on the crystal's structure and ground state.", "The gap in r²SCAN+rVV10 is typically 20 to 30% too narrow, by our tests."], "caution": "Some of these results are doubtful; see the notes after them.", "values": {"host_band_gap_eV": 2.46, "stable_charges": [1, 0, -1], "further_charges_may_be_stable": true, "transition_levels": [{"charges": "+1/0", "above_valence_band_eV": 0.22, "below_conduction_band_eV": 2.24}, {"charges": "0/-1", "above_valence_band_eV": 0.62, "below_conduction_band_eV": 1.84}], "capture_of_a_carrier": {"charge_before": 0, "captures": "electron", "zero_phonon_line_eV": 1.84, "relaxation_energy_eV": 0.54, "mean_phonon_energy_meV": 36, "huang_rhys_factor": 15.0, "classical_barrier_to_nonradiative_capture_eV": 0.78, "emission_peak_if_radiative_eV": 1.3, "emission_width_at_300_K_eV": 0.42}}, "structure": {"cell": {"a": 5.796, "c": 9.631}, "sites": [["Ge", "4a", 0, 0, 0], ["Se", "8d", 0.2475, 0.25, 0.125]], "relaxed_in": "r²SCAN+rVV10", "starting_structure": "a calculated one from the Materials Project"}, "ground_state": {"method": "r²SCAN+rVV10", "program": "our DFT code", "energy_above_hull_meV_per_atom": 0, "magnetic_order": "none"}, "notes_on_the_results": {"notes": ["VASP then relaxed the perfect cell and four of the defect's structures in HSE06, on the same lattice but without dispersion forces. The perfect cell's atoms moved by up to 0.02 Å, which gained 0.06 eV, and the defect's structures were given the same moves beforehand. The valence-band top is the perfect cell's highest level, moved by r²SCAN's step from its k-point to the true top. The gap of 2.46 eV is HSE06's by our DFT code on r²SCAN's structure, plus the 0.09 eV by which relaxing widened it at the cell's k-point.", "With r²SCAN+rVV10, VASP also relaxed the states that are stable or nearly so in a larger supercell, of 96 atoms whose images lie 15.1 Å apart, and corrected them likewise. That changed their energies by −0.08 eV at +1, −0.09 eV at 0 and −0.02 eV at −1. HSE06 wasn't run in that cell, and its energies at those charges are given the same changes.", "As the Fermi level rises through the gap, the defect's charge goes from +1 to 0, then −1. (+1/0) lies 0.22 eV above the valence-band top and 2.24 eV below the conduction-band bottom. (0/−1) lies 0.62 eV above the valence-band top and 1.84 eV below the conduction-band bottom.", "Counting from the valence-band top, the study from r²SCAN+rVV10's energies, in HSE06's gap of 2.37 eV on r²SCAN's structure, has (0/−1) at 0.55 eV. That study's energy at a charge of 0 isn't plain r²SCAN's, whose self-interaction tends to spread a carrier. The trapped hole's energy is taken from its orbital, as calculated in the same structure without that carrier.", "At a charge of −1, it has 2 Ge at 1.78 Å, where Se had 2 Ge at 2.36 Å, and lies 0.5 Å off the site. At a charge of 0, with one unpaired electron and 76% of the atoms' spin on one N, it has 2 Ge at 1.86 Å, where Se had 2 Ge at 2.36 Å, and lies 0.7 Å off the site. At a charge of +1, it has 2 Ge at 1.88 to 1.93 Å and 1 Se at 1.93 Å, where Se had 2 Ge at 2.36 Å, and lies 1.5 Å off the site, and 2 Se atoms have moved 0.8 Å towards the defect's site.", "The defect's own relaxation in HSE06 gained 0.03 eV at +1, 0.03 eV at 0 and 0.01 eV at −1. With self-interaction taken out, the study in r²SCAN traps a hole 0.55 eV from the valence-band top, at a charge of 0. Methods can differ by half an eV or more on such a carrier, even on one structure.", "At a charge of 0 the defect can capture an electron from the conduction-band bottom, which frees 1.84 eV. The atoms then move, by 2.9 amu^½ Å in mass-weighted distance, and give 0.54 eV to phonons, so the emission peaks at 1.30 eV. Of that relaxation, 0.07 eV is the correction for the cell's size, mostly for the ions' polarisation beyond it. The motion and its forces are only those within the cell. By the forces that set off that motion, the phonons' mean energy is 36 meV, and so the Huang–Rhys factor is 15. That makes the band 0.33 eV wide at half its height in the cold, and 0.42 eV at 300 K. The two states' parabolas cross 0.78 eV up, which is the classical barrier to capture without light. Any error in HSE06's gap passes into these energies. Stiff modes rule the phonons' mean energy, so the Huang–Rhys factor is a lower bound. In our one test, HSE06 put the emission of C in GaN 0.6 eV too low.", "At a charge of +1 at least one starting structure didn't settle, or rearranged the whole cell, and is left out.", "No starting structure put a second hole into the first one's distortion, so a state with two may lie lower than any here, which would deepen its level or add one.", "HSE06 often makes so wide a gap too narrow, by a few tenths of an eV or, in the widest, by over 2 eV, so levels may lie further from one edge or both than is given, and one just inside the true gap may be missed."]}, "run_times": {"this_property": ["Our DFT code, r²SCAN single point, 2 runs (6 atoms): 5 s (75 k-points) and 11 s (245 k-points) on 4 vCPUs (Intel Xeon 6975P-C).", "Our DFT code, r²SCAN single point with band energies, 3 runs (6 atoms): from 4 s (5×5×5 k-mesh, bands at 4 k-points) to 8 s (75 k-points, bands at 29 k-points) on 4 vCPUs, summing to 18 s.", "Our DFT code, HSE06 single point with band energies (6 atoms, 75 k-points, bands at 8 k-points): 40 s on 16 vCPUs (AMD EPYC).", "Our DFT code, r²SCAN DFPT Γ-point phonons, permittivity and Born charges with their ground state (6 atoms, 5×5×5 k-mesh, 5×5×5 k-mesh for the density and further k-points of its own for the field's response): 64 s on 4 vCPUs (Intel Xeon 6975P-C).", "pydefect, finite-size charge corrections, 27 runs: 2 to 3 s each on 4 vCPUs, summing to 58 s.", "Its runs, timed or not, include those on the perfect crystal, and the semilocal search for the defect's structures."]}}